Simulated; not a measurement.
{"formula": "Y2W2Ge2C", "space_group": "C2/m", "property": "optical response and colour of a metal", "method": {"name": "r²SCAN", "program": "dft", "known_error": "In our tests on 21 metals, its reflectance near 633 nm missed the measured one by 4 percentage points in the median, but by 19 to 28 in copper, TiN and AuAl₂, and in an earlier test by 38 in VN."}, "notes": ["The spectrum is that of independent particles, without local fields or spin–orbit coupling. The free electrons' damping isn't calculated, but taken as 0.1 eV. The transitions between bands are smeared by 0.1 eV, and their lifetimes, which would smooth peaks and dips, are left out.", "A reflectance is a flat surface's at normal incidence, and the colour is that of its mirror reflection in daylight. They and ε are means over polarisations. The film is free-standing and has that mean ε, and the sunlight is AM1.5G. The sphere is far smaller than the wavelength, and a value for a range is a mean over photon energy.", "The lowest plasmon is taken as the first energy at which ε₁ rises through zero with an ε₂ under 2, or under 5 if that zero is sharp. The strongest peak of energy loss can lie far higher. Over 8 eV ε₁ often grazes zero, so the plasmon can be many eV wide, and another zero could have counted. Its energy hasn't been tested against measurement."], "structure": {"cell": {"a": 11.038, "b": 3.866, "c": 7.148, "beta": 123.81}, "sites": [["Y", "4i", 0.4288, 0, 0.7089], ["W", "4i", 0.2055, 0, 0.0781], ["Ge", "4i", 0.1379, 0, 0.658], ["C", "2a", 0, 0, 0]], "relaxed_in": "r²SCAN", "starting_structure": "a calculated one from the Alexandria database"}, "values": {"unscreened_plasma_energy_of_free_electrons_eV": 3.02, "least_unscreened_plasma_energy_over_polarisations_eV": 2.81, "polarisation_of_plasmon_and_onset": "in the direction in which the crystal conducts best", "lowest_plasmon_eV": 18.04, "interband_onset_eV": null, "reflectance_percent": {"450 nm": 44, "550 nm": 46, "633 nm": 46, "650 nm": 46}, "permittivity_at_633_nm": {"ε1": 6.1, "ε2": 16}, "interband_ε2": {"0.5 eV": 35, "0.75 eV": 30, "1 eV": 22, "1.25 eV": 21, "1.5 eV": 20, "2 eV": 16, "3 eV": 14, "5 eV": 10}, "colour_CIELAB": {"L*": 73, "a*": -2, "b*": 1, "C*": 2}, "sunlight_absorbed_by_an_opaque_piece_percent": 51, "daylight_through_a_10_nm_film_percent": 27, "width_of_hyperbolic_range_eV": 0.0, "absorption_of_a_small_sphere_in_water_um2_per_um3": {"400 to 700 nm": 13, "700 to 1350 nm": 5.4}, "mean_interband_ε2_from_800_to_2500_nm": 25}, "ground_state": {"method": "r²SCAN", "program": "dft", "energy_above_hull_meV_per_atom": 51, "magnetic_order": "none"}, "notes_on_the_results": {"notes": ["The free electrons' plasma energy is 3.02 eV (3.2 along c, 3.1 perpendicular to the bc plane and 2.8 along b). The plasmon is given for light polarised in the direction in which the crystal conducts best. That polarisation's ε₁ first rises through zero at 0.92 eV, but with an ε₂ of 23 that is too damped to count as a plasmon. The lowest zero that is sharp, or has little loss, is the plasmon at 18.04 eV.", "For light polarised in the direction in which the crystal conducts best, the ε₂ of the transitions between bands is already over 1 at 0.3 eV, the lowest energy that is looked at, so no onset is given. A clear window, in which it stays under 1 just above the plasmon, is looked for only where the plasmon lies under 5 eV.", "At 633 nm, depending on the polarisation, the reflectance runs from 44 to 48%, a contrast of 5 points by the unrounded values.", "The absorption of a small sphere of it in water has no strong, clear peak between 0.5 and 5 eV, but rises to 44 μm² per μm³ by 5 eV. The sphere's plasmon needs ε₁ near −3.5 and a small ε₂.", "From 5.79 eV to 6.61 eV, ε₁ is negative for one polarisation and positive for another, and that is the widest of several such stretches. But to count as hyperbolic it has to be larger in size than ε₂ in both, and no such range is 0.05 eV wide. Within that stretch it comes nearest at 6.36 eV, where ε is −0.79 + 8.0i along b and 0.90 + 8.7i along c."]}, "run_times": {"this_property": ["r²SCAN single point with independent-particle optics (7 atoms, 450 k-points, 100 bands, k·p interpolation between the k-points): 99 s on 4 vCPUs (AMD EPYC)."]}}